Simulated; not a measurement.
{"formula": "CrMn2B4", "space_group": "Immm", "property": "orbital make-up of the electronic states", "method": {"name": "r²SCAN, with Löwdin's projections of the states", "program": "our DFT code", "known_error": "In our tests on 61 crystals, our DFT code and VASP agreed within 0.05 eV on a centre and 1 point on a share nine times in ten, but another choice of orbitals often changes a share by 10 to 60% of itself, and typically moves a centre by 0.1 eV, or by 0.3 for an early metal's d and 0.7 for a metal's p."}, "notes": ["Our DFT code projects the states on free atoms' orbitals, made orthogonal by Löwdin's method, and our own script averages over energy, so counts and shares are approximate.", "A shell's centre is the mean energy of the middle 80% of its filled states, over all its element's atoms, and its marks are the means around their 10% and 90% points. Its count includes its share of the bonds, so a formally empty shell has one too.", "Energies are from the Fermi level, and states are counted down to −12 eV, or −17 for Cr 3d and B 2p. A shell may have gaps between its marks, so its centre is a mean and needn't be a level. Weight in a distant band can pull a mark far out, and the centre too.", "Densities of states are of both spins, and are converged to about 5%, except beside narrow peaks and in dips. Those at the Fermi level are averaged over about 0.1 eV, so beside a steep edge they take in its tail.", "The rest of the states lies in shells that aren't named, such as most elements' outer s, or in no orbital, as between the atoms. Most metals' empty p shells aren't projected on, so their neighbours' counts and shares take in part of that weight.", "The remaining notes are on the crystal's structure and ground state.", "r²SCAN puts the magnetic metals Cr, Fe and Co too low in energy beside many of their compounds, so one that has been made can seem unstable, most of all where that element is among its competing phases.", "r²SCAN can give a metal moments that are too large, or that the real one lacks, and can choose the wrong order."], "structure": {"cell": {"a": 2.939, "b": 3.044, "c": 12.681}, "sites": [["Cr", "2a", 0, 0, 0], ["Mn", "4j", 0.5, 0, 0.186], ["B", "4i", 0, 0, 0.4331], ["B", "4j", 0.5, 0, 0.3593]], "relaxed_in": "r²SCAN", "starting_structure": "a calculated one, made by putting other elements into a structure from the Materials Project or the Crystallography Open Database and relaxing it with the learned potential PET-OMat"}, "values": {"filled_shells": {"Cr 3d": {"electrons_per_atom": 5.1, "centre_eV": -2.89, "lower_mark_eV": -7.5, "upper_mark_eV": -0.4}, "Mn 3d": {"electrons_per_atom": 5.7, "centre_eV": -2.76, "lower_mark_eV": -5.6, "upper_mark_eV": -0.8}, "B 2p": {"electrons_per_atom": 2.6, "centre_eV": -5.65, "lower_mark_eV": -10.4, "upper_mark_eV": -2.5}}, "states_at_the_fermi_level_per_eV_per_atom": 0.37, "mean_states_per_eV_per_atom_in_ranges_from_the_fermi_level": {"−1.5 to 0 eV": 0.51, "−0.3 to 0 eV": 0.37, "0 to 0.3 eV": 0.34, "0 to 1.5 eV": 0.43}, "shares_at_the_fermi_level_percent": {"Mn 3d": 44, "Cr 3d": 41, "B 2p": 13, "the rest": 2}, "states_at_the_fermi_level_per_eV_per_atom_of_its_element": {"Cr 3d": 1.08, "Mn 3d": 0.57, "B 2p": 0.083}}, "ground_state": {"method": "r²SCAN", "program": "our DFT code", "energy_above_hull_meV_per_atom": 2, "magnetic_order": "ferrimagnetic"}, "notes_on_the_results": {"notes": ["Within 1.5 eV of the Fermi level the density of states, per eV and atom and averaged over about 0.1 eV, is highest (0.74) at the lower end of that range. Within 1.5 eV of the Fermi level it is lowest (0.31) at +0.30 eV."]}, "run_times": {"this_property": ["Our DFT code, r²SCAN single point with density of states (7 atoms, 12×12×12 k-mesh, 23×23×23 k-mesh for the density of states, spin-polarised): 53 s on 16 vCPUs (AMD EPYC)."]}}